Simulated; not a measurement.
{"series": "H replaced by Cl (1/2 for each (1×1) cell), on H-ended (100) faces of the class: group IV", "what_changes": "the material, and with it the slab's cell and thickness", "about": "These values are gathered from the members' own records, and the series may have further members that aren't given here. A pair of members is compared in the methods that have both. The methods disagree on it if two put it in opposite orders, each by more than any stated margin, and it's otherwise too close to tell if one is within that margin. Signs are counted likewise. A percentage is null where the mean size is within the margin. Agreement between methods doesn't show that they're right.", "quantities": [{"quantity": "the mean energy of H(surface) + HCl(g) → Cl(surface) + H₂(g), in eV", "methods_and_checks": ["r²SCAN+rVV10, on the lowest structures that a search on learned potentials and DFT's relaxations found. A mean or a change counts from the starting surface. RPBE, rev-vdW-DF2 and HSE06 are single points on the r²SCAN+rVV10 structures and lattice, and of those only rev-vdW-DF2 has dispersion. The cell keeps the untreated lattice, so a modified layer can be strained. Energies have no zero-point, thermal or spin–orbit terms, and none is a barrier. Against measurements, r²SCAN+rVV10 overbound atoms on metals by a mean 12% of their bonds (28% for halogens), where RPBE erred by 5%, and its shifts of levels were off by 38%. Both missed our marks. No binding energy was checked on a semiconductor."], "members": [{"member": "Ge(100)-(2×1), with one H on each dimer atom, at 3.1 per nm²", "note": "The added atoms lie on the surface, and break none of its back bonds.", "r²SCAN+rVV10": -0.68, "RPBE": -0.53, "rev-vdW-DF2": -0.71, "HSE06": -0.49}, {"member": "Si(100)-(2×1), with one H on each dimer atom, at 3.4 per nm²", "note": "The added atoms lie on the surface, and break none of its back bonds.", "r²SCAN+rVV10": -0.84, "RPBE": -0.62, "rev-vdW-DF2": -0.84, "HSE06": -0.64}, {"member": "Si₀.₅Ge₀.₅(100)-(2×1), with one H on each dimer atom, at 3.3 per nm²", "note": "The added atoms lie on the surface, and break none of its back bonds.", "r²SCAN+rVV10": -0.85, "RPBE": -0.66, "rev-vdW-DF2": -0.85, "HSE06": -0.66}, {"member": "diamond(100)-(2×1), with one H on each dimer atom, at 7.9 per nm²", "note": "The added atoms lie on the surface, and break none of its back bonds.", "r²SCAN+rVV10": 0.73, "RPBE": 1.16, "rev-vdW-DF2": 0.67, "HSE06": 1.04}], "agreement": {"margin": 0.03, "all methods": {"on_each_member's_sign": {"agree": 4, "disagree": 0}, "on_each_pair's_order": {"agree": 5, "disagree": 0, "too_close_to_tell": 1}}, "RPBE against r²SCAN+rVV10": {"on_each_member's_sign": {"agree": 4, "disagree": 0}, "on_each_pair's_order": {"agree": 5, "disagree": 0, "too_close_to_tell": 1}, "mean_difference": 0.247, "mean_absolute_difference_as_percent_of_the_mean_size": 31.9, "mean_absolute_difference_in_changes_between_members_as_percent_of_their_mean_size": 17.8}, "rev-vdW-DF2 against r²SCAN+rVV10": {"on_each_member's_sign": {"agree": 4, "disagree": 0}, "on_each_pair's_order": {"agree": 5, "disagree": 0, "too_close_to_tell": 1}, "mean_difference": -0.0225, "mean_absolute_difference_as_percent_of_the_mean_size": 2.9, "mean_absolute_difference_in_changes_between_members_as_percent_of_their_mean_size": 4.3}, "HSE06 against r²SCAN+rVV10": {"on_each_member's_sign": {"agree": 4, "disagree": 0}, "on_each_pair's_order": {"agree": 5, "disagree": 0, "too_close_to_tell": 1}, "mean_difference": 0.223, "mean_absolute_difference_as_percent_of_the_mean_size": 28.7, "mean_absolute_difference_in_changes_between_members_as_percent_of_their_mean_size": 7.6}}}, {"quantity": "the rise of the vacuum level over the slab's inside, in eV", "methods_and_checks": ["r²SCAN+rVV10, on the lowest structures that a search on learned potentials and DFT's relaxations found. A mean or a change counts from the starting surface. RPBE, rev-vdW-DF2 and HSE06 are single points on the r²SCAN+rVV10 structures and lattice, and of those only rev-vdW-DF2 has dispersion. The cell keeps the untreated lattice, so a modified layer can be strained. Energies have no zero-point, thermal or spin–orbit terms, and none is a barrier. Against measurements, r²SCAN+rVV10 overbound atoms on metals by a mean 12% of their bonds (28% for halogens), where RPBE erred by 5%, and its shifts of levels were off by 38%. Both missed our marks. No binding energy was checked on a semiconductor."], "members": [{"member": "Ge(100)-(2×1), with one H on each dimer atom, at 3.1 per nm²", "r²SCAN+rVV10": 1.05, "RPBE": 1.0, "rev-vdW-DF2": 0.99, "HSE06": 1.09}, {"member": "Si(100)-(2×1), with one H on each dimer atom, at 3.4 per nm²", "r²SCAN+rVV10": 0.69, "RPBE": 0.66, "rev-vdW-DF2": 0.66, "HSE06": 0.74}, {"member": "Si₀.₅Ge₀.₅(100)-(2×1), with one H on each dimer atom, at 3.3 per nm²", "r²SCAN+rVV10": 0.65, "RPBE": 0.62, "rev-vdW-DF2": 0.62, "HSE06": 0.7}, {"member": "diamond(100)-(2×1), with one H on each dimer atom, at 7.9 per nm²", "r²SCAN+rVV10": 2.22, "RPBE": 2.13, "rev-vdW-DF2": 2.08, "HSE06": 2.26}], "agreement": {"margin": 0.03, "all methods": {"on_each_member's_sign": {"agree": 4, "disagree": 0}, "on_each_pair's_order": {"agree": 6, "disagree": 0}}, "RPBE against r²SCAN+rVV10": {"on_each_member's_sign": {"agree": 4, "disagree": 0}, "on_each_pair's_order": {"agree": 6, "disagree": 0}, "mean_difference": -0.05, "mean_absolute_difference_as_percent_of_the_mean_size": 4.3, "mean_absolute_difference_in_changes_between_members_as_percent_of_their_mean_size": 3.9}, "rev-vdW-DF2 against r²SCAN+rVV10": {"on_each_member's_sign": {"agree": 4, "disagree": 0}, "on_each_pair's_order": {"agree": 6, "disagree": 0}, "mean_difference": -0.065, "mean_absolute_difference_as_percent_of_the_mean_size": 5.6, "mean_absolute_difference_in_changes_between_members_as_percent_of_their_mean_size": 7.1}, "HSE06 against r²SCAN+rVV10": {"on_each_member's_sign": {"agree": 4, "disagree": 0}, "on_each_pair's_order": {"agree": 6, "disagree": 0}, "mean_difference": 0.045, "mean_absolute_difference_as_percent_of_the_mean_size": 3.9, "mean_absolute_difference_in_changes_between_members_as_percent_of_their_mean_size": 0.8}}}]}